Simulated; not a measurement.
{"formula": "NaC3H2O3N3·H2O", "space_group": "P-1", "property": "Seebeck coefficient against doping and temperature", "of": {"carriers": "electrons"}, "method": {"name": "Boltzmann equation at a constant relaxation time, on HSE06's bands with spin–orbit coupling", "program": "The DFT code and BoltzTraP2 26.3.1", "known_error": "In our only tests with gaps over 1 eV in r²SCAN, on three oxides and TiCoSb, whose gaps reach 2.2 eV, it fell short of all 14 measured coefficients, typically by a third. Our tests had bands that were fitted to HSE06's levels at fewer k-points. Our checks add no k-points between the lines that a note describes, so a value can occasionally be off by several times what they show, above all where many bands cross near an edge, as in a supercell."}, "notes": ["Each mass is that of one parabolic band with as many electrons and the same conductivity or Seebeck coefficient.", "While one sign of carrier conducts, the coefficient depends on how the relaxation time changes with energy, and not on its length. The second set of values has scattering in proportion to the density of states, which in doped crystals missed measurements by more, nearly always falling short, and sometimes had the wrong sign.", "The highest power factor is sought among the dopings of 10¹⁷ to 10²¹ per cm³ that give the coefficient the carriers' own sign, and leave the Fermi level within 0.5 eV of the gap.", "Doping only moves the Fermi level in the static crystal's bands, which is crude at 10²¹ per cm³. Phonon drag and polarons are left out, and whether the crystal can be so doped or so heated isn't calculated.", "The remaining notes are on the crystal's structure and ground state.", "The gap in r²SCAN+rVV10 is typically 20 to 30% too narrow, by our tests."], "caution": "Some of these results are doubtful; see the notes after them.", "values": {"net_doping_per_cm3": [1e+18, 1e+19, 1e+20, 1e+21], "seebeck_coefficient_microvolt_per_K": {"300 K": [-687, -488, -289, -87], "600 K": [-735, -536, -338, -138], "900 K": [-770, -571, -373, -176]}, "seebeck_coefficient_with_scattering_by_density_of_states_microvolt_per_K": {"300 K": [-693, -495, -297, -91], "600 K": [-727, -529, -329, -122], "900 K": [-755, -556, -358, -157]}, "seebeck_coefficient_by_axis_microvolt_per_K": {"best conducting": {"300 K": [-694, -495, -296, -88], "600 K": [-731, -532, -333, -129], "900 K": [-762, -563, -364, -165]}, "second": {"300 K": [-662, -464, -265, -85], "600 K": [-749, -551, -354, -173], "900 K": [-798, -599, -402, -209]}, "third": {"300 K": [-650, -452, -253, -76], "600 K": [-744, -546, -349, -171], "900 K": [-792, -594, -396, -205]}}, "conductivity_over_relaxation_time_1e18_per_ohm_m_s": {"300 K": [0.0047, 0.047, 0.46, 4.0], "600 K": [0.0035, 0.035, 0.35, 3.0], "900 K": [0.0026, 0.026, 0.26, 2.3]}, "conductivity_over_relaxation_time_by_axis_1e18_per_ohm_m_s": {"best conducting": {"300 K": [0.011, 0.11, 1.1, 10], "600 K": [0.0084, 0.084, 0.83, 7.1], "900 K": [0.0061, 0.061, 0.6, 5.1]}, "second": {"300 K": [0.0027, 0.027, 0.26, 1.8], "600 K": [0.002, 0.019, 0.19, 1.7], "900 K": [0.0016, 0.016, 0.16, 1.5]}, "third": {"300 K": [0.00032, 0.0032, 0.03, 0.18], "600 K": [0.00021, 0.0021, 0.021, 0.18], "900 K": [0.00017, 0.0017, 0.017, 0.15]}}, "fermi_level_above_the_conduction_band_bottom_eV": {"300 K": [-0.16, -0.1, -0.04, 0.05], "600 K": [-0.36, -0.24, -0.12, 0.02], "900 K": [-0.58, -0.4, -0.22, -0.02]}, "conductivity_mass_in_electron_masses": {"300 K": [6.0, 6.0, 6.1, 7.1], "600 K": [8.0, 8.0, 8.1, 9.5], "900 K": [11, 11, 11, 12]}, "seebeck_mass_in_electron_masses": {"300 K": [4.5, 4.5, 4.3, 3.1], "600 K": [3.2, 3.2, 3.2, 2.7], "900 K": [2.8, 2.8, 2.8, 2.6]}, "highest_power_factor_over_relaxation_time_1e10_W_per_m_K2_s": {"300 K": 5.1, "600 K": 6.4, "900 K": 7.1}, "doping_at_that_power_factor_per_cm3": {"300 K": 3e+20, "600 K": 5e+20, "900 K": 8e+20}, "seebeck_coefficient_at_that_power_factor_microvolt_per_K": {"300 K": -186, "600 K": -191, "900 K": -192}, "gap_of_these_bands_eV": 6.17}, "structure": {"cell": {"a": 3.474, "b": 9.087, "c": 9.129, "alpha": 91.43, "beta": 100.48, "gamma": 91.43}, "sites": [["Na", "2i", 0.1708, 0.3786, 0.3697], ["C", "2i", 0.1945, 0.9934, 0.3028], ["C", "2i", 0.2491, 0.7309, 0.3431], ["C", "2i", 0.3859, 0.8227, 0.1233], ["O", "2i", 0.1244, 0.1184, 0.346], ["O", "2i", 0.2297, 0.6328, 0.4349], ["O", "2i", 0.3999, 0.5825, 0.7946], ["O", "2i", 0.492, 0.8097, 0.0009], ["N", "2i", 0.1613, 0.8726, 0.3852], ["N", "2i", 0.3094, 0.9644, 0.1712], ["N", "2i", 0.3528, 0.7078, 0.2104], ["H", "2i", 0.0749, 0.8839, 0.4869], ["H", "2i", 0.3633, 0.0515, 0.1059], ["H", "2i", 0.4831, 0.4821, 0.8189], ["H", "2i", 0.451, 0.6443, 0.8854]], "relaxed_in": "r²SCAN+rVV10", "starting_structure": "a measured one from the Crystallography Open Database"}, "ground_state": {"method": "r²SCAN+rVV10", "program": "dft", "energy_above_hull_meV_per_atom": 5, "magnetic_order": "none"}, "notes_on_the_results": {"notes": ["The electrons are so heavy that they may hop rather than move in bands, which the calculation assumes.", "HSE06's levels were calculated at every k-point. A rough fit to them, from r²SCAN's bands, served only to choose the first of those k-points.", "The bands have a gap of 6.17 eV, against a gap of 5.17 eV in r²SCAN with spin–orbit coupling.", "Within 0.3 eV of their bottom, the conduction bands have minima at the zone-boundary point k = (0, 0.5, 0) (one valley), at the zone-boundary point k = (0.5, 0, −0.5) (one valley, 0.14 eV higher) and at the zone-boundary point k = (0, 0, 0.5) (one valley, 0.19 eV higher). Here k is in the reciprocal axes of the conventional cell. Valleys with a barrier of under 15 meV between them count as one. Where two bands cross, the interpolation can make the crossing look like a valley.", "The sums count the calculated bands' states within 1.2 eV of the band edges, with BoltzTraP2's limit on the Fermi function's argument (fd._FD_XMAX) set to 60. For the second set, our script finds the mean squared velocity at each energy in bins of 0.005 meV, on up to eight randomly shifted k-meshes.", "BoltzTraP2 interpolated the bands from 292 k-points that symmetry leaves distinct, and misses further points near the edges by about 1 meV. The crystal's lattice planes lie up to 9.1 Å apart, so each k-point near a band edge was put on a line of 12 across the zone, at right angles to those planes. As a check, the sums were repeated with lines of half as many, and with a Fourier series that is smoother from one line to the next, each time with other random shifts. That changes the given tables of Seebeck coefficients and conductivities by 2% or less, with a coefficient's size taken as at least 86 μV/K and at most 500.", "The values without an axis are for grains of all orientations side by side. In so low a symmetry the axes are the conductivity's principal ones, which are found anew at each doping and temperature. It can conduct under 5% as well along the third as it does at best, so the coefficient there is of little use.", "The remaining notes are on the crystal's structure and ground state.", "Its volume ends 5% smaller than in the measured structure from which it began. The calculation leaves out thermal and zero-point expansion."]}, "run_times": {"this_property": ["r²SCAN single point, 2 runs (30 atoms): 7 s (40 k-points) and 12 s (144 k-points) on 16 vCPUs (AMD EPYC).", "r²SCAN single point with band energies, 2 runs (30 atoms, 40 k-points): 12 s (bands at 45 k-points) and 25 s (bands at 102 k-points) on 16 vCPUs (AMD EPYC).", "r²SCAN+SOC single point with band energies, 4 runs (30 atoms, 40 k-points): from 19 s (bands at 11 k-points) to 45 s (bands at 74 k-points) on 16 vCPUs (AMD EPYC), summing to 2.1 min.", "Gaussian-process model of a hybrid's correction to the bands, 5 runs: 1 to 5 s each on 4 vCPUs (Intel Xeon), summing to 14 s.", "HSE06+SOC single point with band energies, 4 runs (30 atoms, 20 k-points, light settings): from 98 s (bands at 12 k-points) to 2.2 min (bands at 18 k-points) on 16 vCPUs (AMD EPYC), summing to 7.7 min.", "HSE06+SOC single point with band energies, 5 runs (30 atoms, 20 k-points, light settings): from 12 min to 34 min (both of those: bands at 70 k-points) on 16 vCPUs (Intel Xeon), summing to 93 min.", "BoltzTraP2, band interpolation and Boltzmann transport, 3 runs (30 atoms, 16 bands): from 23 s (148 irreducible k-points) to 28 s (292 irreducible k-points) on 4 vCPUs (Intel Xeon), summing to 76 s.", "BoltzTraP2, band interpolation and search for valleys (30 atoms, 16 bands, 74 irreducible k-points): 2 s on 4 vCPUs (Intel Xeon).", "Together these used 28 vCPU-hours."]}}